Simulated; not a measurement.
{"formula": "Fe2RhPd2", "space_group": "C2/m", "property": "electric field gradients and quadrupole couplings", "method": {"name": "r²SCAN", "program": "our DFT code", "known_error": "In our tests on 74 crystals, none a known magnet or with a U, 83 quadrupole couplings lay typically 10% from the measured ones, but small ones can be far off, and in four salts with nearly degenerate d orbitals Fe's Mössbauer splittings were mostly 1.6 to 3 times too large."}, "notes": ["The gradients are for atoms at rest. Vzz is the tensor's principal value of largest size. A coupling is the size of eQVzz/h, for the isotope's tabulated quadrupole moment Q (Stone, IAEA, INDC(NDS)-0833, 2021).", "The gradient at Pd is what is left of large parts that cancel. In our repeats of gradients over 0.3 × 10²¹ V/m² that passed our other checks, our DFT code's and VASP's sizes differed by over a quarter at 3 of 36 sites of Pd and 12 of 55 of Pt.", "The gradients are those of the magnetic state, whose order, uneven filling of the orbitals or slight distortion can give a site a gradient or an asymmetry that the structure's symmetry forbids. Where it makes a site's atoms differ, the largest is given. An NQR line leaves out the hyperfine field of that order, which would split it.", "The remaining notes are on the crystal's structure and ground state.", "r²SCAN puts the magnetic metals Cr, Fe and Co too low in energy beside many of their compounds, so one that has been made can seem unstable, most of all where that element is among its competing phases.", "r²SCAN can give a metal moments that are too large, or that the real one lacks, and can choose the wrong order."], "caution": "Some of these results are doubtful; see the notes after them.", "values": {"sites": {"Fe": {"Vzz_1e21_V_per_m2": -2.38, "asymmetry": 0.66}, "Rh": {"Vzz_1e21_V_per_m2": -3.59, "asymmetry": 0.46}, "Pd": {"Vzz_1e21_V_per_m2": -1.73, "asymmetry": 0.51, "Vzz_axis": "at 31° to its shortest bond (to Fe)", "isotope": "105Pd", "quadrupole_coupling_size_MHz": 27.7, "highest_NQR_line_MHz": 7.94}}}, "structure": {"cell": {"a": 8.039, "b": 3.959, "c": 5.607, "beta": 129.09}, "sites": [["Fe", "4i", 0.4101, 0, 0.2118], ["Rh", "2a", 0, 0, 0], ["Pd", "4i", 0.2066, 0, 0.6224]], "relaxed_in": "r²SCAN", "starting_structure": "a calculated one from the Alexandria database"}, "ground_state": {"method": "r²SCAN", "program": "our DFT code", "energy_above_hull_meV_per_atom": 87, "magnetic_order": "ferromagnetic"}, "notes_on_the_results": {"notes": ["By Löwdin's projections, Pd's d orbitals hold 9.32 electrons, and dxy + dx²−y² − (dxz + dyz)/2 − dz² is −0.01, with z along the axis of Vzz. These counts move charge from anions to cations, so they compare only between sites with like neighbours, and to about 0.03 electron. A positive imbalance makes Vzz more positive, but uneven p orbitals, which aren't counted, often outweigh it.", "At Fe and Rh, a coarser mesh of k-points may change the gradient by up to a quarter, or by 0.04 × 10²¹ V/m² where it is small.", "The remaining notes are on the crystal's structure and ground state.", "The ground state leaves out spin–orbit coupling, which is strong on Rh, and can change or remove the moments, and with them the order and any gap."]}, "run_times": {"this_property": ["Our DFT code, r²SCAN single point with electric field gradients, 2 runs (5 atoms, spin-polarised): 68 s (2,808 k-points) and 2.0 min (5,808 k-points) on 16 vCPUs (AMD EPYC).", "Our DFT code, r²SCAN single point (5 atoms, 1,350 k-points, spin-polarised): 44 s on 16 vCPUs (AMD EPYC).", "Together these used 63 vCPU-minutes."]}}